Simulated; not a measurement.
{"formula": "Cr3Fe", "space_group": "P2/m", "property": "magnetic ground state among collinear orders", "method": {"name": "r²SCAN", "program": "dft", "known_error": "On metals of V to Ni other than oxides and halides in our tests, it told rightly whether a magnet has a net moment or is an antiferromagnet in 82 of 96, made strong magnets' net moments 14% too large on average, and gave moments to 13 of 22 that have no magnetic order. Its competing phases and elements may have used any of our builds. Put on one zero, their energies agreed within 0.13 meV per atom in nine of ten, but about one magnetic run in fifty ended in another state."}, "notes": ["The moments are spins alone, and a site's is that within a sphere whose radius is about 0.4 of its atom's shortest bond.", "A label such as Cr1 counts that element's sites, in the structure's order.", "r²SCAN puts the magnetic metals Cr, Fe and Co too low in energy beside many of their compounds, so one that has been made can seem unstable, most of all where that element is among its competing phases.", "Plain r²SCAN's moments in the antiferromagnetic metals that we tested were about right where the measured ones are large, but 1 to 2 μB too high where those are about 2 μB or less. Plain r²SCAN also gives moments, small or large, to many metals that have no magnetic order."], "caution": "Some of these results are doubtful; see the notes after them.", "values": {"magnetic_order": "antiferromagnetic", "kind_of_order_is_decided_in_this_method": true, "net_moment_μB_per_formula_unit": 0.0, "site_moments_μB": {"Cr1": [2.41, -2.41], "Cr2": [2.38, -2.38], "Fe": [0.58, -0.58]}, "list_of_orders": [{"order": "the ground state's order (spins opposed in all of the Cr2–Cr2 pairs at 2.48 Å and all of the Cr1–Cr2 pairs at 2.52 Å)", "energy_meV_per_magnetic_atom": -166}, {"order": "parallel spins (0.2 μB on Cr and 2.7 μB on Fe)", "energy_meV_per_magnetic_atom": 0}]}, "structure": {"cell": {"a": 2.507, "b": 4.119, "c": 4.843, "beta": 99.99}, "sites": [["Cr", "1a", 0, 0, 0], ["Cr", "2n", 0.2383, 0.5, 0.7463], ["Fe", "1g", 0.5, 0, 0.5]], "relaxed_in": "r²SCAN", "starting_structure": "a calculated one from the Alexandria database"}, "ground_state": {"method": "r²SCAN", "program": "dft", "energy_above_hull_meV_per_atom": 199}, "notes_on_the_results": {"notes": ["By their coarse meshes of k-points, the list's energies can be several meV off.", "Another structure of this formula, one from Alexandria in space group Cmmm, lies 23 meV per atom below the crystal.", "Spins are opposed in all of the Cr2–Cr2 pairs at 2.48 Å and in all of the Cr1–Cr1 pairs at 2.51 Å.", "This is the lowest state found from 37 collinear starts. The list's distances and energies, per Cr or Fe atom, are from rougher runs with fewer k-points, on one structure close to the final one. With the two compared states relaxed and with the full k-points, this state lies 109 meV per Cr or Fe atom below parallel spins. The list leaves out further states, from −145 up."]}}